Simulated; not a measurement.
{"formula": "Y4Zr3O12", "space_group": "P-1", "property": "band gap under pressure", "method": {"name": "r²SCAN, from cells of slightly less and more volume with the shape and atoms relaxed, at 0 K", "program": "dft", "known_error": "In our tests of r²SCAN on nine mostly stiff crystals without moments, the gap's dE/d ln V was on average 1.0 eV from the measured one and its dE/dP 7 meV per GPa, though a soft crystal's error per GPa can be many times that."}, "notes": ["The remaining notes are on the crystal's structure and ground state.", "The gap in r²SCAN is typically 20 to 30% too narrow, by our tests."], "caution": "Some of these results are doubtful; see the notes after them.", "values": {"gap_slope_with_pressure_meV_per_GPa": 6.5, "gap_slope_with_log_volume_eV": -1.1, "least_direct_gap_slope_with_log_volume_eV": -0.93, "hydrostatic_bulk_modulus_GPa": 170}, "structure": {"cell": {"a": 6.362, "b": 6.443, "c": 12.768, "alpha": 99.29, "beta": 99.25, "gamma": 99.33}, "sites": [["Y", "2i", 0.1129, 0.134, 0.4015], ["Y", "2i", 0.1914, 0.3898, 0.6819], ["Y", "2i", 0.2034, 0.3897, 0.1813], ["Y", "2i", 0.3584, 0.6948, 0.9479], ["Zr", "2i", 0.1079, 0.1434, 0.9056], ["Zr", "2i", 0.3528, 0.6733, 0.4471], ["Zr", "2i", 0.4913, 0.9933, 0.7469], ["O", "2i", 0.0648, 0.8321, 0.9621], ["O", "2i", 0.0717, 0.4146, 0.8423], ["O", "2i", 0.0899, 0.8187, 0.4614], ["O", "2i", 0.0931, 0.4333, 0.3423], ["O", "2i", 0.1804, 0.0562, 0.7158], ["O", "2i", 0.1839, 0.0353, 0.2048], ["O", "2i", 0.3144, 0.4046, 0.029], ["O", "2i", 0.3275, 0.4231, 0.5336], ["O", "2i", 0.4224, 0.0758, 0.9056], ["O", "2i", 0.426, 0.6966, 0.2934], ["O", "2i", 0.4278, 0.6833, 0.7787], ["O", "2i", 0.4717, 0.1112, 0.4107]], "relaxed_in": "r²SCAN", "starting_structure": "a calculated one from the Materials Project"}, "ground_state": {"method": "r²SCAN", "program": "dft", "energy_above_hull_meV_per_atom": 7, "band_gap_eV": 4.76, "magnetic_order": "none"}, "notes_on_the_results": {"notes": ["With 2% less and more volume (steps of 0.02 in ln V), and the shape and atoms relaxed, the pressure changes by +3.56 and −3.22 GPa, which is a bulk modulus of 170 GPa. Each 1% of volume changes a by 0.24%, b by 0.37% and c by 0.38%, and the angles too.", "The r²SCAN gap changes by +19 meV when squeezed and by −25 meV when stretched, so dE/d ln V is −1.10 eV and dE/dP is 6.5 meV per GPa.", "The least direct gap changes by +18 meV when squeezed and by −19 meV when stretched, so its dE/d ln V is −0.93 eV and its dE/dP is 5.5 meV per GPa.", "A slope of under 1 eV in the volume is within the method's error, so even its sign is unsure.", "The remaining notes are on the crystal's structure and ground state.", "The crystal lies 7 meV per atom above another structure of this formula, one from the Materials Project in space group P-1 too but with its atoms arranged differently."]}, "run_times": {"this_property": ["r²SCAN relaxation in a fixed cell, 11 runs (38 atoms, 100 k-points): from 36 s (3 steps) to 94 s (6 steps) on 16 vCPUs (AMD EPYC), summing to 12 min.", "r²SCAN single point with band energies, 3 runs (38 atoms, 24 k-points, bands at 63 k-points): 20 to 27 s each on 16 vCPUs (AMD EPYC), summing to 71 s.", "Together these used 3.6 vCPU-hours."]}}